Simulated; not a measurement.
{"formula": "Cs2BaThS4", "space_group": "P2/m", "property": "Bader charges", "method": {"name": "r²SCAN+rVV10, with Bader's analysis of the density", "program": "our DFT code", "known_error": "In our tests on over 100 crystals, our DFT code's and VASP's mean charges of an element differed by 0.01 e in the median, and by about 0.3 e at most, in perchlorates, where our DFT code's match a calculation with all the electrons."}, "notes": ["A Bader charge is not an oxidation state: in a salt it's usually smaller, and in an alloy it also counts how the atoms share the space.", "Our own script averages the atoms' charges, and gives any maximum of the density on a bond between two like atoms of a non-metal or metalloid to those atoms.", "The values leave out spin–orbit coupling.", "The remaining notes are on the crystal's structure and ground state.", "The gap in r²SCAN+rVV10 is typically 20 to 30% too narrow, by our tests."], "structure": {"cell": {"a": 7.734, "b": 4.359, "c": 8.4, "beta": 107.38}, "sites": [["Cs", "1a", 0, 0, 0], ["Cs", "1e", 0.5, 0.5, 0], ["Ba", "1f", 0, 0.5, 0.5], ["Th", "1g", 0.5, 0, 0.5], ["S", "2m", 0.2674, 0, 0.6932], ["S", "2n", 0.296, 0.5, 0.3117]], "relaxed_in": "r²SCAN+rVV10", "starting_structure": "a calculated one from the Alexandria database"}, "values": {"mean_charges_e": {"Cs": 0.79, "Ba": 1.46, "Th": 2.37, "S": -1.35}, "mean_basin_volumes_Å3": {"Cs": 39.1, "Ba": 27.2, "Th": 21.8, "S": 35.7}}, "ground_state": {"method": "r²SCAN+rVV10", "program": "our DFT code", "energy_above_hull_meV_per_atom": 0, "magnetic_order": "none"}, "run_times": {"this_property": ["Our DFT code, r²SCAN+rVV10 single point with Bader charges (8 atoms, 140 k-points): 41 s on 4 vCPUs (Intel Xeon)."]}}